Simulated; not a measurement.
{"formula": "CaBi4O9", "space_group": "P2/c", "property": "orbital make-up of the electronic states", "method": {"name": "r²SCAN, with Löwdin's projections of the states", "program": "our DFT code", "known_error": "In our tests on 61 crystals, our DFT code and VASP agreed within 0.05 eV on a centre and 1 point on a share nine times in ten, but another choice of orbitals often changes a share by 10 to 60% of itself, and typically moves a centre by 0.1 eV, or by 0.3 for an early metal's d and 0.7 for a metal's p."}, "notes": ["Our DFT code projects the states on free atoms' orbitals, made orthogonal by Löwdin's method, and our own script averages over energy, so counts and shares are approximate.", "A shell's centre is the mean energy of the middle 80% of its filled states, over all its element's atoms, and its marks are the means around their 10% and 90% points. Its count includes its share of the bonds, so a formally empty shell has one too.", "What a shell has below the lowest energy that is counted, as in the 2s bands of N, O and F, is left out, so its count can be short.", "Energies are from the valence-band top, and states are counted down to −12 eV, or −17 for Bi 6s. A shell may have gaps between its marks, so its centre is a mean and needn't be a level. Weight in a distant band can pull a mark far out, and the centre too.", "The shares of the highest filled and the lowest empty state are means over any states that are degenerate with them. Those within 0.3 eV can differ, since a flatter band nearby can outweigh that state.", "The rest of the states lies in shells that aren't named, such as most elements' outer s, or in no orbital, as between the atoms. Most metals' empty p shells aren't projected on, so their neighbours' counts and shares take in part of that weight.", "The empty d shell of Ca is projected on for the shares, and not for the counts.", "The d shell of Ca is wide enough to take in part of the neighbours' states, so its weight in the filled states can be too high.", "These states are calculated without spin–orbit coupling, which would split Bi 6p.", "The remaining notes are on the crystal's structure and ground state.", "The gap in r²SCAN is typically 20 to 30% too narrow, by our tests."], "structure": {"cell": {"a": 8.248, "b": 5.712, "c": 11.406, "beta": 129.98}, "sites": [["Ca", "2e", 0, 0.2399, 0.25], ["Bi", "4g", 0.202, 0.2992, 0.0497], ["Bi", "4g", 0.3882, 0.2491, 0.8541], ["O", "2f", 0.5, 0.4274, 0.25], ["O", "4g", 0.1062, 0.4219, 0.6372], ["O", "4g", 0.1792, 0.0747, 0.1744], ["O", "4g", 0.2694, 0.047, 0.9523], ["O", "4g", 0.2896, 0.4846, 0.4449]], "relaxed_in": "r²SCAN", "starting_structure": "a calculated one from the Materials Project"}, "values": {"filled_shells": {"Bi 6s": {"electrons_per_atom": 1.4, "centre_eV": -8.67, "lower_mark_eV": -10.2, "upper_mark_eV": -2.4}, "Bi 6p": {"electrons_per_atom": 1.2, "centre_eV": -3.9, "lower_mark_eV": -5.1, "upper_mark_eV": -2.1}, "O 2p": {"electrons_per_atom": 5.0, "centre_eV": -2.38, "lower_mark_eV": -5.5, "upper_mark_eV": -0.8}}, "shares_within_0.3_eV_of_the_valence_band_top_percent": {"O 2p": 78, "Bi 6s": 15, "Bi 6p": 4, "Ca 3d": 1, "the rest": 2}, "shares_within_0.3_eV_of_the_conduction_band_bottom_percent": {"O 2p": 57, "Bi 6s": 28, "Bi 6p": 7, "Ca 3d": 1, "the rest": 7}, "shares_of_the_highest_filled_state_percent": {"O 2p": 77, "Bi 6s": 17, "Bi 6p": 4, "the rest": 2}, "shares_of_the_lowest_empty_state_percent": {"O 2p": 45, "Bi 6s": 24, "Bi 6p": 19, "Ca 3d": 1, "the rest": 11}}, "ground_state": {"method": "r²SCAN", "program": "our DFT code", "energy_above_hull_meV_per_atom": 26, "magnetic_order": "none"}, "run_times": {"this_property": ["Our DFT code, r²SCAN single point with density of states, 2 runs (28 atoms, 45 k-points, 490-point k-mesh for the density of states): 54 to 60 s each on 16 vCPUs (AMD EPYC).", "Of these, the runs added for the analysis of the shells (methods run: r²SCAN) used 14 vCPU-minutes.", "Of these, the runs added for the analysis of the band edges (methods run: r²SCAN) used 16 vCPU-minutes.", "A calculation may also rest on runs that weren't added for it."]}}